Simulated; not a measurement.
{"formula": "OsAs2", "space_group": "Pnnm", "property": "relaxed structure and ground state", "method": {"name": "r²SCANh", "program": "dft", "in_general": "The crystal is relaxed with density functional theory in a plane-wave PAW code, using r²SCANh, a hybrid of r²SCAN with a tenth of exact exchange, with spin. DFT starts from a learned potential's guess (PET-MAD or PET-OMat) where that lies near the starting structure, and from the starting structure too where the guess goes far. A few collinear magnetic orders are tried wherever a moment survives, and the relaxation keeps the starting symmetry unless such an order lowers it. All this is at 0 K, for perfectly ordered crystals, without zero-point energy, spin–orbit coupling, a Hubbard U or long-range dispersion forces. Here r²SCAN relaxes each crystal first and searches its magnetic orders. r²SCANh then relaxes it again on a coarser k-mesh, and its energy is corrected to the usual mesh by the change that r²SCAN shows between the two. That leaves an error of about 2 meV per atom in an insulator, and up to 20 in a metal. Where both functionals give a crystal no moments and a gap of over 0.15 eV, and r²SCAN shows that the coarser mesh displaces its structure, that is corrected in the same way."}, "structure": {"cell": {"a": 5.403, "b": 6.191, "c": 3.026}, "sites": [["Os", "2a", 0, 0, 0], ["As", "4g", 0.1707, 0.3668, 0]], "relaxed_in": "r²SCANh", "starting_structure": "a measured one from the Crystallography Open Database", "before_relaxation": {"space_group": "Pnnm", "cell": {"a": 5.412, "b": 6.19, "c": 3.013}, "sites": [["Os", "2a", 0, 0, 0], ["As", "4g", 0.1701, 0.3671, 0]]}}, "values": {"volume_Å3_per_atom": 16.87, "density_g_per_cm3": 11.16, "formation_energy_eV_per_atom": -0.341, "band_gap_eV": 1.28, "least_direct_gap_eV": 1.59, "magnetic_order": "none"}, "measured": ["Measured at an unlisted temperature: a = 5.412 Å, b = 6.190 Å and c = 3.013 Å (Acta Chemica Scandinavica A 31, 253, 1977; COD 9009917). The relaxed volume is 0.3% larger. In the measured cell, the relaxed fractional coordinates put every atom within 0.01 Å of its measured place."], "notes_on_the_results": {"notes": ["Relaxed OsAs₂: space group Pnnm, 6 atoms in the primitive cell, 16.87 Å³ per atom, 11.16 g/cm³", "Neighbours: Os has 6 As (2 at 2.45 and 4 at 2.48 Å) and 2 Os at 3.03 Å [OsAs₆ octahedron, angles 75 to 105°]. As has 3 Os (1 at 2.45 and 2 at 2.48 Å) and 1 As at 2.48 Å.", "Formation energy: −0.341 eV per atom, from hcp Os (space group P6_3/mmc) and grey As (space group R-3m).", "Magnetism: no moments. No lower state with moments came from a search in r²SCAN, or from a start with high spins in r²SCANh.", "r²SCAN had relaxed the crystal to 17.06 Å³ per atom.", "Band gap (r²SCANh): 1.28 eV, indirect, from a point near k = (0, 0.39, 0.19) to a point near k = (0, 0, 0.2). The least direct gap is 1.59 eV, at a point near k = (0.01, 0.26, 0.22). On this structure r²SCAN's gap is 0.81 eV, and its least direct gap is 1.08 eV. Here k is in the reciprocal axes of the conventional cell."]}, "run_times": {"this_calculation": ["The learned potential PET-MAD, first guess at the structure, which DFT may not use (6 atoms): 12 s on 4 vCPUs (AMD EPYC).", "r²SCAN single point, 5 runs (6 atoms): from 3 s (72 k-points) to 7 s (384 k-points) on 4 vCPUs (AMD EPYC), summing to 28 s.", "r²SCAN relaxation (6 atoms, 168 k-points, 6 steps): 8 s on 4 vCPUs (AMD EPYC).", "r²SCANh single point, 3 runs (6 atoms): from 11 s (225 k-points) to 23 s (72 k-points, spin-polarised) on 16 vCPUs, summing to 51 s.", "r²SCANh single point (6 atoms, 72 k-points, spin-polarised): 72 s on 16 vCPUs (Intel Xeon).", "r²SCANh relaxation (6 atoms, 72 k-points, 6 steps): 22 s on 16 vCPUs (AMD EPYC).", "r²SCAN single point with band energies, 3 runs (6 atoms, 224 k-points): from 5 s (bands at 32 k-points) to 8 s (bands at 228 k-points) on 4 vCPUs (AMD EPYC), summing to 19 s.", "r²SCANh single point with band energies (6 atoms, 225 k-points, bands at 7 k-points): 46 s on 16 vCPUs (Intel Xeon).", "Together these used 55 vCPU-minutes."]}}